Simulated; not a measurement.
{"formula": "SrIrIO6", "space_group": "P312", "property": "band gap", "method": {"name": "HSE06, without phonons or spin–orbit coupling, but for the values that name the coupling", "program": "dft", "known_error": "We have no test on such crystals, and in our tests on nine compounds of Pd, Pt or Ir without moments, none an oxide, fluoride or chloride, HSE06 missed the measured gap by 0.3 eV on average, either way."}, "notes": ["In our tests on eight semiconductors of Ru or Ir, HSE06's gaps were 0.3 eV wider than measured on average, and r²SCAN's were the nearer in six.", "The change that spin–orbit coupling makes to the gap is from HSE06 made self-consistent with it."], "structure": {"cell": {"a": 5.273, "c": 5.343}, "sites": [["Sr", "1a", 0, 0, 0], ["Ir", "1d", "1/3", "2/3", 0.5], ["I", "1f", "2/3", "1/3", 0.5], ["O", "6l", 0.3724, 0.011, 0.6993]], "relaxed_in": "r²SCAN", "starting_structure": "a calculated one from the Alexandria database"}, "values": {"band_gap_eV": 2.27, "gap_type": "indirect", "valence_top_at": "M", "conduction_bottom_at": "Γ", "least_direct_gap_eV": 2.58, "least_direct_gap_at": "Γ", "band_gap_with_spin_orbit_eV": 1.92, "least_direct_gap_with_spin_orbit_eV": 2.16}, "ground_state": {"method": "r²SCAN", "program": "dft", "energy_above_hull_meV_per_atom": 65, "band_gap_eV": 1.33, "band_gap_with_spin_orbit_eV": 1.09, "magnetic_order": "none"}, "run_times": {"this_property": ["HSE06 single point with band energies, 2 runs (9 atoms): 28 s (48 k-points, bands at 2 k-points) and 63 s (5×5×5 k-mesh, bands at 5 k-points) on 16 vCPUs (Intel Xeon).", "HSE06+SOC single point with band energies (9 atoms, 48 k-points, bands at 2 k-points): 2.6 min on 16 vCPUs (Intel Xeon).", "Together these used 66 vCPU-minutes."]}}